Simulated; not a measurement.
{"formula": "NbCl4", "space_group": "C2/m", "property": "effective masses", "method": {"name": "r²SCAN+rVV10 without spin–orbit coupling or phonons, as the bare bands' conductivity masses, averaged over each edge's carriers at 300 K", "program": "The DFT code and BoltzTraP2 26.3.1", "known_error": "We have no test on bands as narrow as its holes', whose masses depend strongly on the functional, and whose real carriers often hop as small polarons, while in our tests the electrons' masses of 12 semiconductors were 8% off HSE06's."}, "notes": ["A carrier's mass is the harmonic mean over directions.", "The distance to the next band is the least at one k-point, among the states within 0.1 eV of the edge.", "A density-of-states mass gives the effective density of states at 300 K, and can lie under the conductivity mass where a band isn't parabolic.", "Values are capped at 50 mₑ. A heavier mass is only rough, and the interpolation's noise can make it far too light.", "Coordinates of k are in the reciprocal axes of the conventional cell.", "The remaining notes are on the crystal's structure and ground state.", "The gap of a halide in r²SCAN+rVV10 is typically 25 to 35% too narrow, by our tests."], "structure": {"cell": {"a": 11.724, "b": 6.801, "c": 8.185, "beta": 131.88}, "sites": [["Nb", "4g", 0, 0.2194, 0], ["Cl", "4i", 0.2175, 0, 0.1807], ["Cl", "4i", 0.3099, 0, 0.8416], ["Cl", "8j", 0.0308, 0.2448, 0.3087]], "relaxed_in": "r²SCAN+rVV10", "starting_structure": "a measured one from the Crystallography Open Database"}, "values": {"electron_mass_mₑ": 2.7, "electron_masses_by_direction_mₑ": {"at 17° from the normal to the ab plane": 1.9, "along b": 2.6, "at 17° from a": 6.0}, "electron_density_of_states_mass_mₑ": 3.0, "effective_density_of_conduction_states_at_300_K_per_cm3": 1.3e+20, "conduction_bottom_at": "Γ", "distance_to_the_next_conduction_band_eV": 0.36, "hole_mass_mₑ": "over 50", "hole_masses_by_direction_mₑ": {"along b": 25, "at 3° from a": "over 50", "at 3° from the normal to the ab plane": "over 50"}, "hole_density_of_states_mass_mₑ": 28, "effective_density_of_valence_states_at_300_K_per_cm3": 3.7e+21, "valence_top_at": "near k = (0.5, 0.17, −0.67)", "distance_to_the_next_valence_band_eV": 0.98}, "ground_state": {"method": "r²SCAN+rVV10", "program": "dft", "energy_above_hull_meV_per_atom": 0, "magnetic_order": "none"}, "notes_on_the_results": {"notes": ["Holes, whose edge lies at a point near k = (0.5, 0.17, −0.67): 24.6 mₑ along b, 90 at 3° from a and 180 at 3° from the normal to the ab plane, with a harmonic mean of 52. Their density-of-states mass, with all bands and valleys, is 27.8 mₑ. At the edge's own wavevector, the next band lies 1.17 eV lower. Among the states within 0.1 eV of the edge, that vertical distance falls to about 0.98 eV."]}, "run_times": {"this_property": ["r²SCAN+rVV10 single point with band energies, 5 runs (10 atoms, 45 k-points): from 9 s (bands at 103 k-points) to 22 s (bands at 259 k-points) on 16 vCPUs, summing to 67 s.", "r²SCAN+rVV10 single point with band energies (10 atoms, 45 k-points, bands at 1 k-point): 8 s on 4 vCPUs (AMD EPYC).", "BoltzTraP2, band interpolation and Boltzmann transport (10 atoms, 3 bands, 390 irreducible k-points): 7 s on 4 vCPUs (AMD EPYC).", "Together these used 19 vCPU-minutes."]}}